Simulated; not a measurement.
{"formula": "IrSi3P3", "space_group": "P1", "property": "band gap", "method": {"name": "HSE06, without phonons or spin–orbit coupling, but for the values that name the coupling", "program": "dft", "known_error": "In our tests on nine compounds of Pd, Pt or Ir without moments, none an oxide, fluoride or chloride, HSE06 missed the measured gap by 0.3 eV on average, either way."}, "notes": ["In our tests on eight semiconductors of Ru or Ir, HSE06's gaps were 0.3 eV wider than measured on average, and r²SCAN's were the nearer in six.", "HSE06's band edges were sought on its k-mesh, at points where the ground state's bands lie at or near their edges, and where its own levels pointed to a narrower gap. So a place that symmetry doesn't fix is usually taken from those bands, and is only rough.", "The change that spin–orbit coupling makes to the gap is from HSE06 made self-consistent with it.", "Coordinates of k are in the reciprocal axes of the conventional cell."], "caution": "The crystal's structure or ground state is in some doubt; see the notes after the results.", "structure": {"cell": {"a": 4.905, "b": 4.927, "c": 5.492, "alpha": 108.78, "beta": 108.03, "gamma": 95.23}, "sites": [["Ir", "1a", 0, 0, 0], ["Si", "1a", 0.2907, 0.8433, 0.3413], ["Si", "1a", 0.4159, 0.4029, 0.1381], ["Si", "1a", 0.5965, 0.5925, 0.8656], ["P", "1a", 0.1614, 0.7093, 0.6549], ["P", "1a", 0.7085, 0.1627, 0.6491], ["P", "1a", 0.8488, 0.2945, 0.3502]], "relaxed_in": "r²SCAN", "starting_structure": "a calculated one from the Materials Project"}, "values": {"band_gap_eV": 1.51, "gap_type": "indirect", "valence_top_at": "near k = (0.14, 0.43, −0.57)", "conduction_bottom_at": "near k = (0.1, 0.02, 0.41)", "least_direct_gap_eV": 2.07, "least_direct_gap_at": "zone-boundary point k = (0, 0.5, −0.5)", "band_gap_with_spin_orbit_eV": 1.47, "least_direct_gap_with_spin_orbit_eV": 2.08}, "measured": ["Measured on IrSi3P3 (Cm): smallest direct gap 1.8 eV (powder, diffuse reflectance)."], "ground_state": {"method": "r²SCAN", "program": "dft", "energy_above_hull_meV_per_atom": 114, "band_gap_eV": 1.13, "band_gap_with_spin_orbit_eV": 1.1, "magnetic_order": "none"}, "notes_on_the_results": {"notes": ["The remaining notes are on the crystal's structure and ground state.", "The crystal lies 114 meV per atom above another structure of this formula, one from our own calculations in space group Cm."]}, "run_times": {"this_property": ["HSE06 single point with band energies, 2 runs (7 atoms): 13 s (36 k-points, bands at 3 k-points) and 20 s (160 k-points, bands at 9 k-points) on 16 vCPUs.", "HSE06+SOC single point with band energies (7 atoms, 36 k-points, bands at 3 k-points): 77 s on 16 vCPUs (Intel Xeon).", "Together these used 29 vCPU-minutes."]}}